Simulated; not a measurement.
{"formula": "Sr3Mn2O7", "space_group": "I4/mmm", "property": "dielectric response", "method": {"name": "r²SCAN+U (U = 1.7 eV on Mn) finite displacements for the vibrations and the Born charges, by forces and Berry phases, and PBEsol+U (U = 3.9 eV on Mn) perturbation theory for the electronic permittivity, at 0 K, in its magnetic order and averaged over that order's domains", "program": "dft", "known_error": "In our tests on magnetic insulators, nearly all with a U, PBEsol's electronic permittivity on its own structures was typically 17% above the measured one (17 crystals, whose mean errors ran from 5 to 40%), and in CrN, where it stood in as it does here, both permittivities were about 35% above those of one measured film."}, "notes": ["The indices and the reflectance, at normal incidence, hold well below the gap and above the vibrations, and the polarisability is by Clausius and Mossotti's relation. A single permittivity is a mean over directions, and the single index and the reflectance follow from the mean electronic permittivity. The principal indices are listed lowest first, and the birefringence is their spread.", "Tensors have x along a and y in the plane of a and b, and a Born tensor is that of the atom at its site's listed position, with a row for each direction of the field. An element's sites are numbered in the structure's order.", "The listed frequencies are harmonic, at Γ and transverse, with each degenerate set given once. Stability away from Γ wasn't calculated.", "The remaining notes are on the crystal's structure and ground state.", "In our tests on oxides, the gap in r²SCAN with a U missed measured ones by 0.5 eV on average, and was about as often too wide as too narrow.", "r²SCAN+U can choose the wrong magnetic order, or give one to a crystal that really has none."], "caution": "Some of these results are doubtful; see the notes after them.", "values": {"static_permittivity": 31.8, "electronic_permittivity": 7.5, "ionic_permittivity": 24.3, "refractive_index": 2.74, "principal_refractive_indices": [2.528, 2.837, 2.837], "birefringence": 0.309, "reflectance_below_the_gap": 0.216, "electronic_polarisability_Å3_per_formula_unit": 23.6, "static_permittivity_tensor": [[38.1, 0, 0], [0, 38.1, 0], [0, 0, 19.2]], "electronic_permittivity_tensor": [[8.05, 0, 0], [0, 8.05, 0], [0, 0, 6.39]], "born_charges_e": [{"site": "Sr1", "mean": 2.36, "tensor": [[2.56, 0, 0], [0, 2.56, 0], [0, 0, 1.97]]}, {"site": "Sr2", "mean": 2.62, "tensor": [[2.41, 0, 0], [0, 2.41, 0], [0, 0, 3.04]]}, {"site": "Mn", "mean": 6.15, "tensor": [[6.91, 0, 0], [0, 6.91, 0], [0, 0, 4.64]]}, {"site": "O1", "mean": -2.67, "tensor": [[-1.74, 0, 0], [0, -1.74, 0], [0, 0, -4.54]]}, {"site": "O2", "mean": -2.48, "tensor": [[-1.77, 0, 0], [0, -1.77, 0], [0, 0, -3.91]]}, {"site": "O3", "mean": -3.07, "tensor": [[-6.23, 0, 0], [0, -1.72, 0], [0, 0, -1.24]]}], "infrared_active_frequencies_cm-1": [121, 185, 186, 208, 270, 302, 308, 366, 473, 510, 648], "permittivity_that_each_adds": [0.01, 2.22, 0.01, 1.24, 12.7, 1.15, 2.23, 2.39, 0.58, 1.68, 0.05], "other_optical_frequencies_cm-1": [104, 177, 194, 248, 285, 307, 314, 319, 448, 497, 588], "highest_polar_longitudinal_frequency_cm-1": 688}, "structure": {"cell": {"a": 3.796, "c": 20.078}, "sites": [["Sr", "2a", 0, 0, 0], ["Sr", "4e", 0, 0, 0.1835], ["Mn", "4e", 0, 0, 0.4035], ["O", "2b", 0, 0, 0.5], ["O", "4e", 0, 0, 0.3086], ["O", "8g", 0, 0.5, 0.0957]], "relaxed_in": "r²SCAN+U (U = 1.7 eV on Mn)", "starting_structure": "a calculated one from the Materials Project"}, "ground_state": {"method": "r²SCAN+U", "program": "dft", "energy_above_hull_meV_per_atom": 13, "magnetic_order": "antiferromagnetic"}, "notes_on_the_results": {"notes": ["Perturbation theory here doesn't take r²SCAN with spin, so the electronic permittivity is PBEsol+U's, on the same structure. HSE06 gave no electronic permittivity. The response to a field didn't converge with the k-points of our usual mesh, and no finer one was run. So PBEsol stood in for HSE06, with a U of 3.9 eV on Mn. In our tests PBEsol+U's value was 8 to 34% above HSE06's in seven magnets, and 81% in one with a narrow gap, so it doesn't compare well with another crystal's in HSE06.", "Of the 24.3 that the ions add to the mean permittivity, 12.7 comes from the vibration at 270 cm⁻¹ (kinetic energy 69% O and 31% Mn), 2.39 from that at 366 cm⁻¹ (52% O and 48% Mn) and 2.23 from that at 308 cm⁻¹ (90% O). The lowest vibration that adds 0.1 or more is at 185 cm⁻¹ (46% Sr, 29% Mn and 25% O), and adds 2.22. The polar vibrations' mean frequency, weighted by what each adds and taken over inverse squares, is 271 cm⁻¹.", "The lowest optical vibration's kinetic energy is 70% Sr, 15% Mn and 14% O, and the highest one's 97% O.", "With so narrow a gap the electronic permittivity can be far off.", "Whether it has a gap depends on its magnetic state, since it is a metal in at least one other that was tried.", "The structure's symmetry forbids piezoelectricity.", "For comparison, the crystal was relaxed again and calculated wholly in PBEsol, with a U of 3.9 eV on Mn. Its volume there is 1.2% smaller. That gives a mean electronic permittivity of 7.42 and a static one of 29.8, with the lowest vibration at 102 cm⁻¹. That relaxation, and any run in PBEsol with phonons or Berry phases, count in this record's times, but not in its values.", "A separate calculation in HSE06, on the structure that is given, and free to go on to a finer k-mesh, gave a mean electronic permittivity of 5.67."]}, "run_times": {"this_property": ["r²SCAN+U finite-difference Γ-point phonons with their ground state (24 atoms, 72 k-points, spin-polarised): 16 min on 16 vCPUs (AMD EPYC).", "r²SCAN+U single point with Berry-phase polarisation, 17 runs (24 atoms, 7×7×7 k-mesh, spin-polarised): 2.4 to 9.1 min each on 16 vCPUs (AMD EPYC), summing to 1.7 h.", "HSE06 single point (24 atoms, 36 k-points, spin-polarised): 45 s on 16 vCPUs (AMD EPYC).", "HSE06 DFPT permittivity and Born charges with their ground state (24 atoms, 36 k-points, spin-polarised): 28 min on 32 vCPUs (AMD EPYC).", "PBEsol+U single point (24 atoms, 36 k-points, spin-polarised): 13 s on 4 vCPUs (AMD EPYC).", "PBEsol+U single point, 3 runs (24 atoms, spin-polarised): from 12 s to 18 s (both of those: 189 k-points) on 16 vCPUs (AMD EPYC), summing to 42 s.", "PBEsol+U single point with band energies, 4 runs (24 atoms, 189 k-points, spin-polarised): from 18 s (bands at 8 k-points) to 31 s (bands at 100 k-points) on 16 vCPUs (AMD EPYC), summing to 96 s.", "PBEsol+U DFPT permittivity and Born charges with their ground state (24 atoms, 189 k-points, 720-point k-mesh for the field's response in a reduced basis, spin-polarised): 12 min on 32 vCPUs (AMD EPYC).", "PBEsol+U relaxation (24 atoms, 72 k-points, spin-polarised, 5 steps): 13 s on 16 vCPUs (AMD EPYC).", "PBEsol+U DFPT Γ-point phonons, permittivity and Born charges with their ground state (24 atoms, 189 k-points, 720-point k-mesh for the field's response in a reduced basis, spin-polarised): 81 min on 32 vCPUs (AMD EPYC).", "Together these used 96 vCPU-hours."]}}